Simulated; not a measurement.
{"formula": "La3Co2ScO9", "space_group": "P-3m1", "property": "spin–orbit splittings at the band edges", "method": {"name": "r²SCAN with spin–orbit coupling", "program": "dft", "known_error": "In our tests on 11 semiconductors with no atom heavier than tellurium, r²SCAN's split-off energies were typically 5% under the measured ones (in Carrier and Wei, arXiv:cond-mat/0403409), while its gaps are usually too narrow, and its spin splittings have had only one test against measurement (Sakano et al., arXiv:1205.3005)."}, "notes": ["The bands, and so the gap, were made self-consistent with spin–orbit coupling, with no atom moved.", "The crystal has an inversion, which with time reversal keeps every level twofold, so no band's spins are split.", "Coordinates of k are in the reciprocal axes of the conventional cell.", "The remaining notes are on the crystal's structure and ground state.", "In a compound of low-spin Fe, Co or Ni without moments, the gap in r²SCAN+U can be too wide as well as too narrow."], "values": {"r²SCAN_gap_without_the_coupling_eV": 1.56, "r²SCAN_gap_with_the_coupling_eV": 1.54, "valence_top_at": "near k = (0.25, 0, 0.17)", "conduction_bottom_at": "Γ", "valence_spin_splitting_meV": 0, "valence_spin_splitting_coefficient_α_eV_Å": 0, "conduction_spin_splitting_meV": 0, "conduction_spin_splitting_coefficient_α_eV_Å": 0}, "structure": {"cell": {"a": 5.455, "c": 6.738}, "sites": [["La", "1a", 0, 0, 0], ["La", "2d", "1/3", "2/3", 0.313], ["Co", "2d", "1/3", "2/3", 0.8347], ["Sc", "1b", 0, 0, 0.5], ["O", "3e", 0.5, 0, 0], ["O", "6i", 0.1724, 0.8276, 0.6775]], "relaxed_in": "r²SCAN+U (U = 2.3 eV on Co)", "starting_structure": "a calculated one from the Alexandria database"}, "ground_state": {"method": "r²SCAN+U", "program": "dft", "energy_above_hull_meV_per_atom": 35, "magnetic_order": "none"}, "notes_on_the_results": {"notes": ["Without the coupling, neither edge is a threefold level that lies clear of the other bands, so no split-off energy is given."]}, "run_times": {"this_property": ["r²SCAN single point, 2 runs (15 atoms): 23 s (72 k-points) and 25 s (288 k-points) on 4 vCPUs (Intel Xeon).", "r²SCAN single point with band energies, 2 runs (15 atoms, 72 k-points): 19 s (bands at 29 k-points) and 21 s (bands at 39 k-points) on 4 vCPUs (Intel Xeon).", "r²SCAN+SOC single point with band energies (15 atoms, 72 k-points, with a search for the band edges over many further k-points): 11 s on 16 vCPUs (AMD EPYC).", "Together these used 8.8 vCPU-minutes."]}}